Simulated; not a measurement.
{"formula": "PbAs2O6", "space_group": "P-31m", "property": "point defect", "of": {"defect": "O vacancy"}, "method": {"name": "r²SCAN supercell at one k-point, searched from several starting structures in PBEsol, corrected for its size, and set against HSE06's band edges", "program": "VASP 6.6.1, with our DFT code for the band edges and the permittivity, and pydefect 0.10.1 for the correction", "known_error": "Seven anion vacancies' levels were 0.6 eV from measured ones on average; formation energies were 0.5 eV off for Schottky and Frenkel pairs, nearly all in halides, and a like calculation of neutral oxygen vacancies was 0.8 eV off."}, "notes": ["Charges from +2 to −2 were calculated, in a supercell of 72 atoms whose images lie 9.8 Å apart. There, at one mean-value k-point, away from Γ, VASP relaxed 13 defect structures with PBEsol, and then, with r²SCAN, the best at each charge that the defect held. A relaxation stops, often at its first step in the second functional, once it is predicted to gain under 4 meV more in the first or 8 meV in the second, and that gain is counted. One that runs out of steps may have up to 50 meV left. The size correction (after Kumagai and Oba) uses a static permittivity of 15 to 26 by axis.", "In such a compound of Pb, HSE06's gap may be too wide as well as too narrow, and the levels' depths err with it. The edges' error also passes into the formation energies of charged states, and of those with a shallow or localised carrier.", "The remaining notes are on the crystal's structure and ground state.", "The gap in r²SCAN is typically 20 to 30% too narrow, by our tests.", "With spin–orbit coupling a gap in r²SCAN is usually too narrow, so it needn't be nearer the real one than the gap without."], "structure": {"cell": {"a": 4.889, "c": 5.528}, "sites": [["Pb", "1a", 0, 0, 0], ["As", "2d", "1/3", "2/3", 0.5], ["O", "6k", 0.3841, 0, 0.3127]], "relaxed_in": "r²SCAN", "starting_structure": "a calculated one from the Materials Project"}, "values": {"host_band_gap_eV": 3.86, "stable_charges": [2, 0, -2], "further_charges_may_be_stable": true, "transition_levels": [{"charges": "+2/0", "above_valence_band_eV": 2.02, "below_conduction_band_eV": 1.84}, {"charges": "0/-2", "above_valence_band_eV": 2.48, "below_conduction_band_eV": 1.38}], "formation_energy_with_fermi_level_at_valence_band_top_eV": {"+2": -1.64, "+1": 0.57, "0": 2.4, "-1": 4.9, "-2": 7.36}, "formation_energy_with_fermi_level_in_mid_gap_eV": 2.22, "growth_for_these_energies": {"favours_the_defect": "most", "chemical_potentials_from_elements_at_0_K_eV": {"O": -1.52}, "in_equilibrium_with": ["solid Pb₃(AsO₄)₂ from the Materials Project", "solid As₂O₃ from the Materials Project"]}, "opposite_growth": {"chemical_potentials_from_elements_at_0_K_eV": {"O": -1.1}, "in_equilibrium_with": ["O₂ gas at 1000 K and 1 bar"], "adds_to_formation_energy_eV": 0.42}, "capture_of_a_carrier": {"charge_before": 1, "captures": "electron", "zero_phonon_line_eV": 2.03, "relaxation_energy_eV": 1.23, "mean_phonon_energy_meV": 59, "huang_rhys_factor": null, "classical_barrier_to_nonradiative_capture_eV": 0.13, "emission_peak_if_radiative_eV": 0.8, "emission_width_at_300_K_eV": 0.7}}, "ground_state": {"method": "r²SCAN", "program": "our DFT code", "energy_above_hull_meV_per_atom": 0, "magnetic_order": "none"}, "notes_on_the_results": {"notes": ["Aligned by the mean electrostatic potential, HSE06's valence-band top lies 0.49 eV below r²SCAN's, and its conduction-band bottom 0.39 eV above r²SCAN's, whose gap is 2.99 eV with the supercell's settings. These values leave out spin–orbit coupling, which narrows the ground state's gap by 0.17 eV. Unless it is said below, a deep level stays put while those edges move, so its depth changes by that edge's shift.", "The level (+2/0) takes more than one electron at once (negative U), and there the charge +1 lies 0.19 eV higher. The level (0/−2) takes more than one electron at once, but there the charge −1 lies 0.02 eV higher, so near that a negative U isn't shown.", "At a charge of +2, its 2 nearest As (at first 1.84 Å away) move about 0.25 Å outwards. At a charge of 0, its 2 nearest As (at first 1.84 Å away) move about 0.05 Å inwards. At a charge of −2, its 2 nearest As (at first 1.84 Å away) move by under 0.05 Å on average.", "At a charge of +1 the defect can capture an electron from the conduction-band bottom, which frees 2.03 eV. The atoms then move, by 5.5 amu^½ Å in mass-weighted distance, and give 1.23 eV to phonons, so the emission peaks at 0.80 eV. Of that relaxation, 0.35 eV is the correction for the cell's size, mostly for the ions' polarisation beyond it. The motion and its forces are only those within the cell. By the forces that set off that motion, the phonons' mean energy is 59 meV, and so the Huang–Rhys factor is 21. That makes the band 0.63 eV wide at half its height in the cold, and 0.70 eV at 300 K. The two states' parabolas cross 0.13 eV up, which is the classical barrier to capture without light. Any error in HSE06's gap passes into these energies. This capture is at the level (+1/0), 1.83 eV above the valence-band top and 2.03 eV below the conduction-band bottom. That isn't among the levels above, since the state at a charge of +1 misses being stable by 0.19 eV where it comes nearest. In that state, with one unpaired electron and 79% of the atoms' spin on one As and three O, its 2 nearest As (at first 1.84 Å away) move by up to 0.3 Å outwards. Stiff modes rule the phonons' mean energy, and far softer ones the atoms' motion, so that Huang–Rhys factor can't be trusted. The electron is taken from its band's edge, though by this method it first traps itself in this crystal, by 0.31 eV, which would lower the zero-phonon line by as much. In our tests in GaN, this method's emission peaks were 0.15 to 0.9 eV too low.", "O₂ is taken as no richer than at 1000 K and 1 bar, and all else is at 0 K. With the Fermi level less than 0.82 eV above the valence-band top, or less than 0.18 eV below the conduction-band bottom, its energy is below zero, so it would form until it had pushed the Fermi level back."]}, "run_times": {"this_property": ["Our DFT code, r²SCAN single point (9 atoms, 81 k-points): 6 s on 4 vCPUs (Intel Xeon).", "Our DFT code, HSE06 single point with band energies (9 atoms, 4×4×4 k-mesh, bands at 1 k-point): 9 s on 16 vCPUs (Intel Xeon).", "Our DFT code, r²SCAN single point with band energies (9 atoms, 6×6×6 k-mesh, bands at 4 k-points): 6 s on 4 vCPUs (Intel Xeon).", "Our DFT code, r²SCAN DFPT Γ-point phonons, permittivity and Born charges with their ground state (9 atoms, 81 k-points, further k-points of its own for the field's response): 8 s on 16 vCPUs (AMD EPYC).", "pydefect, finite-size charge corrections, 15 runs: 1 to 3 s each on 4 vCPUs (AMD EPYC), summing to 30 s.", "Its runs, timed or not, include those on the perfect crystal, and any on an element, but not those behind its hull of competing phases."]}}